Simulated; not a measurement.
{"material": "amorphous Zr₉₂Hf₈ oxide", "nominal_atomic_percent": {"Hf": 2.67, "O": 66.67, "Zr": 30.67}, "how_its_cells_were_made": "The learned potential PET-MAD-S 1.6 cooled 6 melts of about 100 atoms (starting temperature 3500 to 4200 K) at 80 to 280 K/ps, with its pressure corrected to DFT's, to 45% of their starting temperature, and then to 300 K in a few ps. VASP, in r²SCAN+rVV10 without spin, then relaxed each glass's atoms and volume at 0 K. Springs kept the hot anions from pairing. So fast a quench leaves more disorder than a real glass has, and the composition may really crystallise or unmix.", "cell": "Number 1 of 6. One cell's values scatter about the glass's.", "atoms_in_the_cell": {"Hf": 3, "O": 68, "Zr": 31}, "structure": {"method": "A learned potential's quench, last relaxed in r²SCAN+rVV10 by our DFT code.", "cubic_cell_side_angstrom": 10.604, "positions_angstrom": {"Hf": [[5.52, 9.98, 4.73], [1.96, 4.28, 6.75], [1.4, 6.51, 4.16]], "O": [[4.54, 0.95, 3.87], [0.98, 8.13, 0.33], [1.15, 8.42, 8.43], [2.88, 5.6, 5.51], [5.35, 5.2, 4.86], [1.83, 4.6, 3.34], [3.99, 9.03, 5.64], [4.24, 9.38, 8.66], [5.9, 6.77, 0.18], [8.7, 3.62, 4.56], [1.32, 0.05, 0.78], [0.97, 8.06, 2.9], [3.41, 3.28, 7.67], [1.32, 0.07, 5.97], [6.52, 3.4, 10.26], [9.14, 8.94, 0.09], [1.7, 10.48, 3.39], [1.28, 2.82, 5.52], [3.43, 5.13, 1.5], [4.19, 9.54, 2.45], [1.05, 5.51, 0.24], [6.67, 8.74, 8.8], [6.45, 2.71, 4.67], [7.08, 8.85, 5.87], [9.76, 9.9, 2.84], [1.45, 8.04, 5.71], [3.69, 3.13, 4.95], [5.21, 1.62, 8.56], [6.5, 1.06, 0.97], [7.75, 6.04, 4.91], [6.44, 9.1, 0.76], [7.2, 10.12, 3.57], [3.95, 0.5, 0.12], [6.44, 3.73, 7.2], [8.26, 7.72, 2.17], [3.4, 6.89, 3.5], [10.32, 5.8, 3.02], [3.83, 2.99, 0.3], [3.96, 5.72, 9.56], [0.43, 3.24, 7.77], [9.26, 10.48, 5.7], [9.29, 5.41, 7.66], [7.9, 4.31, 1.91], [8.95, 3.11, 9.67], [9.69, 7.87, 5.16], [5.8, 6.81, 6.82], [2.54, 2.13, 2.49], [8.67, 2.09, 6.87], [9.43, 0.82, 0.56], [9.25, 6.13, 10.45], [1.84, 0.49, 8.56], [1.22, 5.71, 8.19], [3.35, 7.35, 7.59], [5.27, 3.37, 2.4], [8.4, 1.56, 2.66], [5.75, 7.96, 3.96], [6.47, 0.68, 6.08], [7.44, 0.5, 8.92], [3.68, 0.84, 6.34], [3.48, 7.86, 0.57], [1.41, 3.05, 10.01], [5.67, 5.77, 2.41], [0.01, 3.14, 1.95], [9.87, 0.04, 8.24], [6.98, 6.1, 8.79], [9.03, 8.07, 7.89], [0.37, 5.37, 5.58], [10.41, 1.6, 4.2]], "Zr": [[1.98, 3.77, 1.2], [0.11, 1.08, 2.19], [5.66, 10.43, 9.76], [0.2, 9.87, 9.84], [5.04, 2.36, 6.25], [8.06, 2.66, 0.94], [4.54, 1.51, 1.84], [5.1, 7.27, 8.65], [3.92, 4.7, 3.52], [10.58, 3.78, 4.02], [0.22, 9.55, 4.61], [2.33, 9.17, 1.76], [6.96, 4.47, 3.69], [2.21, 6.86, 9.71], [8.04, 10.15, 1.66], [7.39, 5.49, 6.93], [3.15, 1.96, 9.24], [4.33, 7.02, 5.48], [8.14, 1.53, 4.75], [5.21, 4.75, 0.53], [7.87, 7.91, 4.23], [2.57, 1.35, 4.63], [0.01, 1.43, 6.99], [10.14, 7.01, 1.47], [2.72, 9.46, 7.26], [5.12, 7.74, 1.91], [10.53, 7.07, 7.02], [8.05, 9.8, 7.37], [7.74, 7.49, 10.12], [7.29, 2.47, 8.53], [10.41, 4.47, 9.32]]}}, "density": {"method": "The volume that VASP's r²SCAN+rVV10 gave after the learned potential's quench.", "known_error": "It was 4% from the measured density (root mean square) in 45 oxide glasses and dense films.", "g_per_cm3": 6.2}, "thermal_conductivity": {"method": "Calculated by the harmonic theory of Allen and Feldman, in r²SCAN+rVV10 without spin, by our plane-wave PAW DFT code. That relaxed the cell's atoms again at its volume, to 0.003 eV/Å, and found its force constants by perturbation theory, at 500 eV and Γ. They were interpolated to 4×4×4 wavevectors, with the long-ranged forces of the Born charges. A mode's diffusivity sums its couplings to the others by the heat flux, and we gave that sum's delta function a Gaussian's standard deviation of 1.1 meV, which is four spacings of the lower half of the modes. The modes have Bose–Einstein statistics, and the structure is frozen at every temperature. Anharmonicity, the long free paths of sound waves, any electrons' heat and a film's interfaces are left out.", "known_error": "It usually reads low, and it failed its check on films. For about 55 bulk oxide glasses at room temperature, it gave a median 0.8 of the measured value, and 0.65 to 1.1 for eight in ten. About a quarter of those were measured as diffusivities, which we multiplied by our own heat capacities. For 19 oxide and nitride films the median was 0.8 too, but that range was 0.5 to 1.6, and it predicted the changes between one laboratory's films no better than assuming none. In–Zn and In–Ga–Zn oxides read 0.45 to 0.75, and no oxide of Hf or Zr could be checked. Other temperatures are nearly unchecked, and the cold values can be much lower still, as Si₃N₄'s was at 100 K.", "cautions": ["Some of these results are doubtful; see the notes after them."], "at_300_k_w_per_m_k": 1.11, "along_x_y_and_z_at_300_k_w_per_m_k": [1.15, 1.08, 1.1], "by_temperature_w_per_m_k": {"100 K": 0.507, "150 K": 0.74, "200 K": 0.91, "250 K": 1.03, "300 K": 1.11, "400 K": 1.21, "500 K": 1.27, "600 K": 1.3}, "notes_on_the_results": {"cautions": ["In this cell, the Bragg reflections are near or over our limit for a glass, so there may be some crystalline order."]}}, "dielectric_response": {"method": "Perturbation theory in r²SCAN+rVV10 by our DFT code, on a shifted 2×2×2 mesh, with the ions' part from the harmonic modes at Γ. One soft mode can dominate that part in a cell.", "known_error": "These weren't themselves checked against measurements. In 356 oxide cells both constants were a median 2% above those of a method in VASP, whose static constant erred by about 25% against measured oxides. That one was 1.6 to 1.8 times too high for five of nine films with much La or Zr, and only 0.4 to 0.6 of the four highest measured constants, those of Nb₂O₅, SrTa₂O₆, LaLuO₃ and a bismuth borate.", "electronic_dielectric_constant": 5.0, "static_dielectric_constant": 28.6, "mean_born_charges_e": {"Hf": 5.08, "O": -2.6, "Zr": 5.21}}, "notes_on_the_results": {"remarks": ["2 of the 6 melts showed Bragg peaks at first, and ended amorphous only when cooled again, faster."]}, "run_times": ["r²SCAN+rVV10 relaxation, perturbation theory with a field and Allen–Feldman sums in our DFT code (102 atoms): 621 s on 16 vCPUs (AMD EPYC)."]}